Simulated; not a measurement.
{"material": "Al0.75Sc0.25N with Si on 6.25% of the cation sites and compensating vacancies on 2.08% of the cation sites, as a (0001) film at 0% biaxial strain", "series": ["Al0.75Sc0.25N with 3 X on cation sites and 1 cation vacancy, in a cell of 48 formula units, as a film at 0% strain: the element X changes", "Al0.75Sc0.25N with 3 Si on cation sites and 1 cation vacancy, in a cell of 48 formula units, as a film: the strain changes"], "method": "Plane-wave PAW DFT in our DFT code, with static nuclei, in a neutral periodic cell of 48 formula units, Al32Sc12Si3N48. Structures were searched with the learned potential PET-MAD, which also proposed the steps, and relaxed on r²SCAN+rVV10's forces at the k-point (¼, ¼, ¼). Values in r²SCAN, PBEsol and LDA are each relaxed again in that functional, on its own lattice, and HSE06's are single points on the r²SCAN+rVV10 structures. Energies, gaps and charges are taken on four k-points that include Γ, after a search for lower electronic states, which also tries spin in the main method, and in the others if the gap is narrow. A gap is between the last filled and the first empty level there, a defect's included. The smooth cutoff is centred at 570 eV, or 510 eV in HSE06. The film is a bulk cell with no surfaces, whose plane is held at this strain from the same composition's stress-free wurtzite phase (positive is tensile). Its height is free. The cations are in one fixed quasi-random arrangement. Coordinations are Hoppe's effective ones, with their weighted bond lengths. PET-MAD tried each compensating vacancy or guest anion on each site in turn, separately in each stress-free phase. The layered structure is the wurtzite's own cell, relaxed with each column's mean buckling held at zero, so it needn't be a minimum. Two cells' levels are lined up by the mean electrostatic potential at their N atoms. There is no vibrational, surface or interface energy.", "known_errors": ["The checks against measurements give mean differences, for r²SCAN+rVV10 unless another method is named. Our marks were set beforehand. A value's is in brackets, and changes between compositions or stresses have to be within 50% of their size, with 80% going the right way.", "The lattice constant a, against AlScN and GaScN films: 0.8% off on 13 values (mark 1%); the changes are 31% off; 9 of 9 go the right way. This met our marks.", "The ratio c/a, against AlScN, AlBN, GaScN and ZnMgO films: 0.9% off on 20 values (mark 1.5%); the changes are 33% off; 12 of 12 go the right way. This met our marks.", "The HSE06 gap, against AlScN, AlBN, AlYN and ZnMgO films: 12% off on 13 values (mark 10%); the changes are 39% off; 7 of 8 go the right way. This missed our marks.", "The dopant's share past which rock salt is lower than wurtzite, against where it first appears in films: 33% off on 4 values (mark 25%). This missed our marks. It's 49% against 35 to 40% in AlScN, 37% against 58% in ZnMgO, and 19% against 30% in AlCrN.", "Other dopants weren't checked, nor the effects of vacancies or strain.", "VASP's r²SCAN+rVV10 differs by 1% on 7 energies (of 339 meV per formula unit on average).", "In undoped crystals, on 33 energies (of 350 meV per formula unit on average), the differences from the RPA are 3% for r²SCAN+rVV10, 5% for r²SCAN, 9% for PBEsol, 6% for LDA and 4% for HSE06.", "A doped cell's stress-free phases are searched twice, the second time harder. So a lower form may remain.", "Another quasi-random arrangement of the dopants changed 36 energies between phases by 5% on average, and 27 meV per formula unit at most."], "energy_over_the_wurtzite_phase_meV_per_formula_unit": {"layered hexagonal (held flat)": {"r²SCAN+rVV10": 284.1, "r²SCAN": 292.8, "PBEsol": 243.8, "LDA": 241.3, "HSE06": 283.7, "methods_agree_on_the_sign": "yes"}}, "lowest_of_these": {"r²SCAN+rVV10": "wurtzite", "r²SCAN": "wurtzite", "PBEsol": "wurtzite", "LDA": "wurtzite", "HSE06": "wurtzite"}, "changes": {"from": "Al0.75Sc0.25N with Si on 6.25% of the cation sites and compensating vacancies on 2.08% of the cation sites, stress-free", "the layered hexagonal (held flat) phase's energy over the wurtzite phase's, in meV per formula unit": {"r²SCAN+rVV10": 147.8, "r²SCAN": 145.8, "PBEsol": 146.2, "LDA": 151.7, "HSE06": 148.8, "methods_agree_on_the_sign": "yes"}, "the wurtzite phase's gap, in eV": {"r²SCAN+rVV10": 0.0, "r²SCAN": 0.0, "PBEsol": 0.0, "LDA": -0.01, "HSE06": 0.0, "methods_agree_on_the_sign": "too close to tell"}, "the wurtzite phase's last filled and first empty levels, in eV": {"HSE06": [0.0, 0.0]}}, "phases": {"wurtzite": {"search": "PET-MAD relaxed 17 starts, of which 17 kept this phase, and r²SCAN+rVV10 refined 1.", "r²SCAN+rVV10": {"a_A": 3.212, "c_A": 4.992, "c_over_a": 1.554, "mean_u": 0.3927, "least_and_most_buckling_of_a_column_A": [0.04, 0.7], "volume_per_cation_site_A3": 22.31, "by_element": {"Al": {"coordination": 3.9, "bond_A": 1.897, "bader_charge_e": 2.5}, "Sc": {"coordination": 4.0, "bond_A": 2.076, "bader_charge_e": 1.89}, "Si": {"coordination": 3.8, "bond_A": 1.772, "bader_charge_e": 3.13}, "N": {"coordination": 3.6, "bond_A": 1.912, "bader_charge_e": -2.33}}, "mean_stress_in_the_plane_GPa": 0.0}, "r²SCAN": {"a_A": 3.216, "c_A": 5.005}, "PBEsol": {"a_A": 3.218, "c_A": 4.986}, "LDA": {"a_A": 3.194, "c_A": 4.938}, "gap_eV": {"r²SCAN+rVV10": 3.13, "r²SCAN": 3.15, "PBEsol": 2.72, "LDA": 2.69, "HSE06": 4.0}, "lowest_sites_found": [{"what": "cation vacancy", "bonded_sites": ["N", "N", "N", "N"], "nearest_dopant_A": 3.1}]}, "layered hexagonal (held flat)": {"r²SCAN+rVV10": {"a_A": 3.212, "c_A": 4.497, "c_over_a": 1.4, "mean_u": 0.5, "least_and_most_buckling_of_a_column_A": [0.0, 0.0], "volume_per_cation_site_A3": 20.09, "by_element": {"Al": {"coordination": 3.5, "bond_A": 1.85, "bader_charge_e": 2.52}, "Sc": {"coordination": 4.3, "bond_A": 2.038, "bader_charge_e": 1.86}, "Si": {"coordination": 3.3, "bond_A": 1.703, "bader_charge_e": 3.15}, "N": {"coordination": 3.4, "bond_A": 1.869, "bader_charge_e": -2.34}}, "mean_stress_in_the_plane_GPa": -24.6}, "r²SCAN": {"a_A": 3.216, "c_A": 4.516}, "PBEsol": {"a_A": 3.218, "c_A": 4.473}, "LDA": {"a_A": 3.194, "c_A": 4.421}, "gap_eV": {"r²SCAN+rVV10": 2.23, "r²SCAN": 2.27, "PBEsol": 1.78, "LDA": 1.72, "HSE06": 3.04}, "last_filled_and_first_empty_levels'_shifts_from_the_wurtzite_phase_eV": {"HSE06": [0.58, -0.37]}}}, "r²SCAN+rVV10_structure_of_the_wurtzite_phase": {"cell_A": [[9.637, 0.0, 0.0], [0.0, 11.128, 0.0], [0.0, 0.0, 9.985]], "fractional_positions": {"Al": "0.9988 0.0043 0.0015; 0.1608 0.2533 0.0038; 0.9979 0.1637 0.2522; 0.1603 0.4156 0.2474; 0.9930 0.0017 0.5047; 0.1538 0.2532 0.5008; 0.9951 0.1708 0.7536; 0.1586 0.4148 0.7541; 0.9993 0.5024 0.0001; 0.1533 0.9170 0.2595; 0.9953 0.4953 0.5006; 0.1580 0.7518 0.5046; 0.9900 0.6641 0.7493; 0.1587 0.9186 0.7482; 0.3301 0.1714 0.2615; 0.5091 0.2476 0.4984; 0.3362 0.5011 0.0132; 0.5025 0.7488 0.9958; 0.5086 0.9192 0.2581; 0.5116 0.7502 0.5063; 0.5061 0.9128 0.7468; 0.8339 0.2477 0.0000; 0.6688 0.1568 0.2574; 0.6757 0.9978 0.5053; 0.8331 0.2512 0.5034; 0.6724 0.1655 0.7506; 0.8391 0.7471 0.0021; 0.8407 0.9163 0.2561; 0.6789 0.5006 0.5094; 0.8335 0.7506 0.5015; 0.6802 0.6699 0.7521; 0.8400 0.9151 0.7510", "Sc": "0.1571 0.7510 0.9919; 0.3337 0.0037 0.0092; 0.5029 0.2618 0.0129; 0.3328 0.9939 0.4828; 0.3262 0.1628 0.7380; 0.5042 0.4149 0.7225; 0.3320 0.6730 0.2455; 0.3363 0.4913 0.4728; 0.3323 0.6664 0.7372; 0.6729 0.9982 0.9967; 0.8274 0.4120 0.2454; 0.6672 0.6644 0.2436", "Si": "0.0001 0.6680 0.2539; 0.8375 0.4193 0.7532; 0.6638 0.5061 0.9948", "N": "0.9992 0.0019 0.1931; 0.1597 0.2489 0.1952; 0.9939 0.1642 0.4441; 0.1435 0.4096 0.4347; 0.9962 0.0074 0.6944; 0.1447 0.2574 0.6895; 0.9971 0.1700 0.9435; 0.1623 0.4188 0.9472; 0.0042 0.5183 0.1907; 0.1419 0.7542 0.2035; 0.9971 0.6617 0.4355; 0.1432 0.9105 0.4467; 0.9900 0.4956 0.6967; 0.1442 0.7540 0.6964; 0.9841 0.6562 0.9348; 0.1564 0.9275 0.9374; 0.3267 0.9951 0.2283; 0.5015 0.2151 0.2051; 0.3280 0.1827 0.4549; 0.5218 0.4127 0.4966; 0.3327 0.9791 0.6939; 0.5119 0.2334 0.6908; 0.3220 0.1782 0.9453; 0.5100 0.4419 0.9404; 0.3167 0.4988 0.2014; 0.5043 0.7664 0.1823; 0.3343 0.6840 0.4620; 0.5219 0.9098 0.4464; 0.3119 0.4917 0.6862; 0.5221 0.7496 0.6944; 0.3402 0.6633 0.9537; 0.5009 0.9065 0.9343; 0.6761 0.9925 0.2049; 0.8326 0.2345 0.1879; 0.6750 0.1619 0.4497; 0.8335 0.4148 0.4516; 0.6755 0.9989 0.6992; 0.8333 0.2644 0.6985; 0.6777 0.1740 0.9358; 0.8277 0.4204 0.9362; 0.6746 0.5018 0.1626; 0.8559 0.7511 0.1950; 0.6724 0.6625 0.4525; 0.8363 0.9136 0.4467; 0.7004 0.5072 0.7009; 0.8372 0.7528 0.6907; 0.6732 0.6629 0.9463; 0.8499 0.9062 0.9407"}}, "run_times": ["one phase's search with PET-MAD, and its r²SCAN+rVV10 relaxations in our DFT code, 2 runs (95 atoms): 399 to 971 s each on 4 vCPUs (AMD EPYC).", "one phase's r²SCAN+rVV10 relaxations in our DFT code as a clamped film, with starts and steps from PET-MAD (95 atoms): 326 s on 8 vCPUs (Intel Xeon).", "one route's r²SCAN+rVV10 relaxations and elastic bands in our DFT code, with starts and steps from PET-MAD (95 atoms): 559 s on 8 vCPUs (AMD EPYC 9755).", "r²SCAN+rVV10 single points in our DFT code, with a search for lower electronic states and Bader charges (95 atoms): 364 s on 8 vCPUs (AMD EPYC 9755).", "the phases, bands and saddle relaxed again in r²SCAN, in our DFT code, with steps from PET-MAD (95 atoms): 438 s on 8 vCPUs (AMD EPYC 9755).", "r²SCAN single points in our DFT code, with a search for lower electronic states (95 atoms): 244 s on 8 vCPUs (AMD EPYC 9755).", "the phases, bands and saddle relaxed again in PBEsol, in our DFT code, with steps from PET-MAD (95 atoms): 374 s on 8 vCPUs (AMD EPYC 9755).", "PBEsol single points in our DFT code, with a search for lower electronic states (95 atoms): 45 s on 8 vCPUs (AMD EPYC 9755).", "the phases, bands and saddle relaxed again in LDA, in our DFT code, with steps from PET-MAD (95 atoms): 480 s on 8 vCPUs (AMD EPYC 9755).", "LDA single points in our DFT code, with a search for lower electronic states (95 atoms): 56 s on 8 vCPUs (AMD EPYC 9755).", "HSE06 single points in our DFT code, with a search for lower electronic states (95 atoms): 27 s on one H100."]}